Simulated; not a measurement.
{"title": "Selective deposition: MoO₂Cl₂ [dichlorodioxomolybdenum] on a layer of the inhibitor SiMe₂Cl₂ [dichlorodimethylsilane] on bare W(110)", "layer": {"each_molecule_binds_by": "SiMe₂Cl₂ → SiC₂H₆* + 2 Cl*", "molecules_in_the_full_cell": 3, "molecules_per_nm2": 2.0, "note": "The layer is taken as given here, whether or not it would form and last at a process's temperature."}, "notation": "A star marks what is bound to the surface, and an inhibitor's group is written as its formula in square brackets.", "series": [{"series": "Selective deposition: MoO₂Cl₂ [dichlorodioxomolybdenum] on a layer of SiMe₂Cl₂ [dichlorodimethylsilane] on each surface", "what_changes": "the surface"}, {"series": "Selective deposition: each precursor on a layer of SiMe₂Cl₂ [dichlorodimethylsilane] on bare W(110)", "what_changes": "the precursor"}, {"series": "Selective deposition: MoO₂Cl₂ [dichlorodioxomolybdenum] on a layer of each inhibitor on bare W(110)", "what_changes": "the inhibitor"}], "method": {"slab": "The slab was cut from the bulk crystal, with 4 atomic layers. The lowest 2 are held at the bulk's places. Its pattern was then repeated in a wider cell. Learned potentials proposed the layer's packing. For this record DFT relaxed all but the 42 held atoms of the slab's 117 (W₈₄Si₃C₆H₁₈Cl₆), in a periodic cell of 12.94 by 12.94 Å at 118° (1.48 nm²) that is 25 Å high. Those atoms and that height are the full layer's.", "dft": "Plane-wave PAW DFT, with a cutoff of 540 eV (around which the plane waves fade out), a 2×2 mesh of k-points shifted from Γ by 0.5 and 0.5 of a step, Gaussian smearing of 0.2 eV and a dipole correction. Each gas is one molecule in a box, at the same cutoff. Structures were converged on r²SCAN+rVV10's own forces, to 0.05 eV/Å, or at worst 0.1, unless a doubt says otherwise, by our optimiser, in which a learned potential only chooses the next point. Each energy is then a single point with a search for lower electronic states, magnetic ones included. The values in optB88-vdW and rev-vdW-DF2 are such single points on r²SCAN+rVV10's structures, and not those methods' own minima or saddles.", "search": "The structures were proposed by the potential PET-MAD (PET-MAD-S 1.6, learned from r²SCAN without spin), with D3(BJ) added. For binding, the whole precursor was dropped on the layer from up to 32 starts, and the lowest were briefly annealed with the layer. A reaction's own start counts as bound too, unless the potential's way in to it has a hump that would hinder it. A lower start behind such a hump is noted, or listed as a reaction if it binds by over 1.8 eV. Each search's energies count from the lowest, in DFT, of a few forms of the layer alone, among them any lower one that it had itself made. These reactions were searched, unless a note says otherwise: the sort that is fastest on the clean face and up to two others, at the roomiest places that the layer leaves, and the likeliest of a few sorts of attack on the inhibitor. For each, the precursor was lowered into the layer from up to 32 starts, held with its bonds half made, and annealed. The lowest structures were climbed to saddles, or scanned along those bonds. Where the top was low, the precursor was also drawn back out by stages, to look for a higher point on its way in. DFT then converged the best path's top and its products, but didn't follow the path between them. A saddle has a negative curvature in DFT along the reacting bonds, and may have soft unstable motions besides. Where none was reached, the top is a structure that springs held, without the springs' energy, which can lie above or below the true saddle. Where the way in has a top too, the values are for the one whose free energy at 500 K is estimated to be higher, and each rate takes whichever is higher by its own method and temperature. A second learned potential also annealed some of the best structures, and its structure is used where DFT found that clearly lower. A lower pose or path, or another reaction altogether, may exist.", "warnings": "The optimiser's points go through the program's interface for dynamics, which can warn of a trajectory's energy whenever the search jumps to an unrelated structure. A real change of electronic state at a given structure shows against its single point, and is then listed as a doubt.", "states": "All of these are r²SCAN+rVV10's, unless a key names another method. An atom's number is its place in the cell, and a bonded neighbour is any atom within about 1.3 times the sum of the covalent radii, which at a saddle can be a mere contact. Energies count from the surface before the step, with any arriving gas far away. Atoms' moments are Hirshfeld's. The dipole is the whole cell's, and is positive where its positive end is on top. The room above a site is the mean distance to the inhibitors' nearest heavy atom from points 1.5, 3 and 4.5 Å above it, each counted up to 6 Å. Positions are those of the precursor and the atoms that hold it, with the vacuum along +z.", "rates": "Rates are by transition-state theory, from each named method's energies on r²SCAN+rVV10's structures, with a value for each temperature. The spread is the range of the methods' logarithms. rev-vdW-DF2 and optB88-vdW are close kin, so their agreement shows little. Gases are ideal, with their translation, rigid rotation, symmetry number and spin. Vibrations from the clean face are r²SCAN+rVV10's harmonic ones for the same sort of state without the inhibitor, so they leave out any entropy that crowding takes. Estimated vibrations come from a rule of ours, which turns a gas's rigid motions into soft vibrations and is fitted to calculated ones, so their prefactors are only typical ones. On 919 calculated states, most of them outside that fit, it misses the free energy's thermal part by 12% on average (about 13-fold in a rate at 280 °C), and by far more with bulky ligands, so it's shifted to match a like calculated state where there is one. Every site is taken to cover 0.2 nm², to match the calculated one, to ignore its neighbours and to trap each molecule that strikes it while it's empty. Desorption follows from that by detailed balance. “At once” marks a constant over kT/h, about 10¹³ s⁻¹, where this theory fails and no spread is given. A reaction's rate is how fast an unreacted site is converted for good, if that were its only reaction. A product can fall back until its by-product leaves, or until a further step uses it up, which is assumed to take a second. Only the time that a site spends unreacted is counted, so a rate can exceed that step's. A reaction with no barrier, whose product lies below the bound molecule, is taken straight from the gas, with no wait as that molecule, so its rate is an upper limit. The rate includes the wait for a molecule, so it can't exceed the collisions, and methods that all reach that limit may still differ on the barrier. Tunnelling, other conformers and a weakly bound molecule's free gliding are left out, so the spread isn't the whole error. These are single steps on an ideal face, and not rates of growth."}, "known_errors": ["This method's transition states missed our check against measurements: r²SCAN+rVV10 put 18 of 19, mostly of small molecules on silicon and metals, lower against the gas than experiments do, and was off by 0.38 eV on average (76% of their mean size, or 3.7 decades in a rate at 250 °C), and rev-vdW-DF2 by 0.30 eV (59%). A second check judged r²SCAN+rVV10's mean errors by pass marks that we fixed beforehand. Its measurements are mostly of small molecules, and its desorptions mostly of weakly bound ones, near 200 K. The 55 free-energy barriers to desorption from metals were 22% off, mostly too high, which passes, but is no better than guessing one value for all (rev-vdW-DF2 was 30% off, mostly too low, and misses). Without Au and Ag r²SCAN+rVV10's error is 32%, which would miss. The 31 on bare oxides and graphite were 18% off, which passes (rev-vdW-DF2 was 29% off, and misses). The 20 prefactors of desorption were 1.5 decades off, mostly too high, which only just passes, but is no better than guessing one value for all. The 16 free-energy barriers to a first reaction on metals were 26% off, mostly too low, which misses (rev-vdW-DF2 was 26% off, mostly too low, and misses). The 14 free-energy barriers to a layer's decomposition on metals were 51% off, mostly too high, which misses, and is no better than guessing one value for all (rev-vdW-DF2 was 50% off, and misses). The worst was four times too high, in a perfect layer that left its fragments no free site, and 3 more layers gave no value. The 10 chances that a precursor reacts at a collision were 4.2 decades off, too high in 8, which misses, and is no better than guessing one value for all (rev-vdW-DF2 was 4.0 decades off, too high in 8, and misses). About half of those references are our estimates from the dose that saturates a face, whereas the calculation is for its best site. The 12 chances that H₂ or CH₄ reacts at a collision with a metal were 1.6 decades off, too high in 12, which passes (rev-vdW-DF2 was 1.0 decades off, too high in 10, and passes). The 43 full layers' densities were 27% off, which misses. On metals the outcome was right for 42 of 43 molecules that react on heating, and 18 of 27 that leave whole, which misses. Another 5 of its slowest cases hadn't ended. No rate was checked for a precursor of Mo, Ru or Hf, on a native oxide, or for any precursor on a layer.", "The layer is one packing in a small periodic cell, on an ideal slab, and a missing molecule repeats in every cell. A real layer has a range of gaps, and boundaries and dirt, and can spread aside to make room. A co-reactant can also change it, as by hydrolysing a silane's remaining ligands. So these numbers don't say whether a real film grows. No barrier in a layer has been checked against a measurement.", "Forty cases on layers were searched again, from another seed and with twice the effort. In r²SCAN+rVV10, 76 bound states moved by 0.06 eV on average (5% of the binding), and three were lower by 0.2 to 0.9 eV. 126 reactions' tops moved by 0.15 eV (13% of their mean distance from the gas's level): 12 were lower by 0.2 to 1.3 eV, and 14 higher by 0.2 to 1.0. So the fastest rate at 250 °C moved over a hundredfold on 17 of 75 faces. Both searches share their potentials and their rules for sites, and can miss the same path.", "Outside the rates, energies are electronic ones, extrapolated to no smearing, with no zero-point, thermal or entropy terms and no spin–orbit coupling. They hold for this slab and coverage, and the slab's size wasn't varied for this case.", "These are calculated steps on ideal slabs, and no forecast of whether or where a film grows, even where the methods agree. A rule that we built on such steps called 22 of 50 published cases of selective deposition rightly (44%), where always saying “no selectivity” gets 25."], "on_the_full_layer": {"the_layer_alone": {"room_above_the_roomiest_site_Å": 2.4, "work_function_eV": 4.0, "dipole_e_Å": 0.85}, "binding": {"doubts": ["Some of these results are doubtful; see the notes after them."], "value": {"quantity": "adsorption energy of the whole precursor, which is negative where it binds", "eV": {"r²SCAN+rVV10": -3.11, "optB88-vdW": -2.67, "rev-vdW-DF2": -2.68}, "agreement": "The slab's 3 methods with dispersion agree on the sign, and span 0.44 eV, or 14% of r²SCAN+rVV10's value."}, "held_by": "bonding of its Mo to the face's W, bonding of its O to the face's W and bonding of its Cl to the face's W", "shortest_distances_Å": {"its Mo to the face's W": 2.68, "its O to the face's W": 1.95}, "height_of_its_Mo_above_the_undisturbed_layer's_highest_heavy_atom_Å": -1.6, "bader_charge_of_the_bound_molecule_e": -1.6, "notes_on_the_results": {"doubts": ["The search moved inhibitors by up to 2.3 Å across the face, and the energies include that. No barrier to those moves was calculated, so the layer may block more than this shows."]}}, "reactions": [{"sort": "scission of its Mo–Cl bond", "equation": "MoO₂Cl₂ → MoO₂Cl* + Cl*", "outcome": "DFT converged a saddle, which in the learned potential leads from the whole precursor to the products.", "doubts": ["Some of these results are doubtful; see the notes after them."], "values": [{"quantity": "energy of the saddle, from the layer and the gas apart", "eV": {"r²SCAN+rVV10": -3.08, "optB88-vdW": -2.61, "rev-vdW-DF2": -2.63}, "agreement": "The slab's 3 methods with dispersion agree on the sign, and span 0.47 eV, or 15% of r²SCAN+rVV10's value."}, {"quantity": "barrier, from the bound precursor to the saddle", "eV": {"r²SCAN+rVV10": 0.04, "optB88-vdW": 0.06, "rev-vdW-DF2": 0.05}, "agreement": "The slab's 3 methods with dispersion span 0.02 eV, about a value near zero."}, {"quantity": "reaction energy with all the products on the surface, from the layer and the gas apart", "eV": {"r²SCAN+rVV10": -3.83, "optB88-vdW": -3.25, "rev-vdW-DF2": -3.3}, "agreement": "The slab's 3 methods with dispersion agree on the sign, and span 0.58 eV, or 15% of r²SCAN+rVV10's value."}], "states": [{"state": "the reaction's top", "energy_eV": -3.08, "lengths_Å": {"Mo118–Cl122": 2.68, "Mo118–W80": 2.66, "Cl122–W84": 2.69}, "height_of_its_Mo_above_the_undisturbed_layer's_highest_heavy_atom_Å": -1.6, "bonded_neighbours_Å": {"W80": "Cl122 2.49, Mo118 2.66, 10 W at 2.69 to 3.23", "W84": "Si107 2.61, Cl122 2.69, 10 W at 2.69 to 3.19", "Mo118": "O120 1.80, O119 1.87, Cl121 2.38, Cl122 2.68, W80 2.66, W76 2.72, W75 2.86, W81 3.38", "Cl122": "W80 2.49, W84 2.69, Mo118 2.68"}, "bader_charges_e": {"W80": 0.17, "W84": 0.15, "Mo118": 1.54, "Cl122": -0.61}, "work_function_eV": 4.58, "dipole_e_Å": 0.39}, {"state": "the products on the surface", "energy_eV": -3.83, "lengths_Å": {"Mo118–Cl122": 3.36, "Mo118–W80": 2.61, "Cl122–W84": 2.4}, "height_of_its_Mo_above_the_undisturbed_layer's_highest_heavy_atom_Å": -1.6, "bonded_neighbours_Å": {"W80": "Cl122 2.53, Mo118 2.61, 10 W at 2.69 to 3.22", "W84": "Cl122 2.40, Si107 2.63, 10 W at 2.65 to 3.18", "Mo118": "O120 1.82, O119 1.87, Cl121 2.34, Cl117 2.94, W80 2.61, W75 2.78, W76 2.80", "Cl122": "W84 2.40, W83 2.46, W80 2.53"}, "bader_charges_e": {"W80": 0.18, "W84": 0.22, "Mo118": 1.48, "Cl122": -0.6}, "work_function_eV": 4.38, "dipole_e_Å": 0.55}], "positions_Å": {"the reaction's top": "W75 -2.61 -1.08 12.73; W76 -2.77 1.66 12.73; W80 -0.04 0.01 12.65; W84 2.50 1.04 12.69; Mo118 -1.48 0.50 14.82; O119 -2.83 1.79 14.67; O120 -2.64 -0.88 14.73; Cl121 -0.92 1.40 16.95; Cl122 1.17 0.07 14.82"}, "notes_on_the_results": {"doubts": ["The search moved inhibitors by up to 2.3 Å across the face, and the energies include that. No barrier to those moves was calculated, so the layer may block more than this shows."]}}], "not_searched": ["No further reaction was searched, since in the learned potential the precursor reacts freely with the face itself."], "rates": {"celsius": [250, 400, 550], "gas_pressure_Pa": 10, "log10_collisions_with_a_site_per_second": [4.2, 4.2, 4.1], "the_whole_molecule": {"vibrations": "estimated", "entropy_of_adsorption_J_per_mol_K_at_400_C_and_1_bar": -193, "desorption": {"log10_prefactor_per_second_at_400_C": 18.0, "arrhenius_activation_energy_eV_at_400_C": {"r²SCAN+rVV10": 2.99, "rev-vdW-DF2": 2.55, "optB88-vdW": 2.54}, "log10_rate_constant_per_second": {"r²SCAN+rVV10": [-10.8, -4.4, -0.3], "rev-vdW-DF2": [-6.6, -1.1, 2.4], "optB88-vdW": [-6.5, -1.0, 2.4], "spread": [4.3, 3.4, 2.7]}}, "log10_share_of_sites_taken_if_it_did_not_react": {"r²SCAN+rVV10": [0.0, 0.0, 0.0], "rev-vdW-DF2": [0.0, 0.0, 0.0], "optB88-vdW": [0.0, 0.0, 0.0], "spread": [0.0, 0.0, 0.0]}}, "reactions": [{"equation": "MoO₂Cl₂ → MoO₂Cl* + Cl*", "vibrations": "from the clean face and estimated", "over_its_transition_state_from_the_bound_molecule": {"log10_prefactor_per_second_at_400_C": 13.2, "arrhenius_activation_energy_eV_at_400_C": {"r²SCAN+rVV10": 0.1, "rev-vdW-DF2": 0.11, "optB88-vdW": 0.12}, "log10_rate_constant_per_second": {"r²SCAN+rVV10": [12.3, 12.5, 12.6], "rev-vdW-DF2": [12.2, 12.4, 12.6], "optB88-vdW": [12.1, 12.3, 12.5], "spread": [0.2, 0.2, 0.1]}}, "log10_reverse_rate_constant_per_second": {"r²SCAN+rVV10": [5.4, 7.1, 8.2], "rev-vdW-DF2": [6.2, 7.8, 8.8], "optB88-vdW": [6.5, 8.0, 8.9], "spread": [1.1, 0.9, 0.7]}, "log10_chance_that_a_colliding_molecule_reacts_before_it_leaves": {"r²SCAN+rVV10": [0.0, 0.0, 0.0], "rev-vdW-DF2": [0.0, 0.0, 0.0], "optB88-vdW": [0.0, 0.0, 0.0], "spread": [0.0, 0.0, 0.0]}, "log10_rate_per_site_per_second": {"r²SCAN+rVV10": [4.2, 4.1, 3.9], "rev-vdW-DF2": [4.2, 4.0, 3.6], "optB88-vdW": [4.2, 3.9, 3.5], "spread": [0.0, 0.2, 0.4]}}]}}, "on_the_layer_with_one_molecule_missing": {"the_layer_alone": {"room_above_the_roomiest_site_Å": 3.6, "work_function_eV": 4.11, "dipole_e_Å": 0.76}, "binding": {"value": {"quantity": "adsorption energy of the whole precursor, which is negative where it binds", "eV": {"r²SCAN+rVV10": -5.02, "optB88-vdW": -4.39, "rev-vdW-DF2": -4.4}, "agreement": "The slab's 3 methods with dispersion agree on the sign, and span 0.63 eV, or 13% of r²SCAN+rVV10's value."}, "held_by": "bonding of its Mo to the face's W, bonding of its O to the face's W and bonding of its Cl to the face's W", "shortest_distances_Å": {"its O to the face's W": 2.06, "its Mo to the face's W": 2.44}, "height_of_its_Mo_above_the_undisturbed_layer's_highest_heavy_atom_Å": -1.5, "bader_charge_of_the_bound_molecule_e": -2.15}, "reactions": [{"sort": "scission of its Mo–Cl bond", "equation": "MoO₂Cl₂ → MoO₂Cl* + Cl*", "outcome": "No barrier to the change of bonds was calculated, since in the learned potential this path's top lay over 0.4 eV under the gas, and the precursor didn't stay whole at its start.", "values": [{"quantity": "reaction energy with all the products on the surface, from the layer and the gas apart", "eV": {"r²SCAN+rVV10": -4.54, "optB88-vdW": -4.17, "rev-vdW-DF2": -4.11}, "agreement": "The slab's 3 methods with dispersion agree on the sign, and span 0.43 eV, or 9% of r²SCAN+rVV10's value."}], "states": [{"state": "the products on the surface", "energy_eV": -4.54, "lengths_Å": {"Mo107–Cl111": 2.91, "Mo107–W70": 2.51, "Cl111–W74": 2.6}, "height_of_its_Mo_above_the_undisturbed_layer's_highest_heavy_atom_Å": -1.4, "bonded_neighbours_Å": {"W70": "Mo107 2.51, 10 W at 2.66 to 3.19", "W74": "Cl111 2.60, 10 W at 2.64 to 3.21", "Mo107": "O108 1.84, O109 1.85, Cl110 2.31, Cl111 2.91, W70 2.51, W75 2.81, W79 2.88", "Cl111": "W69 2.48, W74 2.60, Mo107 2.91"}, "bader_charges_e": {"W70": 0.1, "W74": 0.2, "Mo107": 1.5, "Cl111": -0.63}, "work_function_eV": 4.52, "dipole_e_Å": 0.43}]}, {"sort": "the reaction of a pose as DFT relaxed it", "equation": "MoO₂Cl₂ → its products* (Mo–O parted)", "outcome": "A pose that the learned potential had reached from the gas, with springs keeping the precursor whole, reacted as DFT relaxed it. No barrier before that pose was searched for.", "doubts": ["Some of these results are doubtful; see the notes after them."], "values": [{"quantity": "reaction energy with all the products on the surface, from the layer and the gas apart", "eV": {"r²SCAN+rVV10": -5.2, "optB88-vdW": -4.58, "rev-vdW-DF2": -4.58}, "agreement": "The slab's 3 methods with dispersion agree on the sign, and span 0.62 eV, or 12% of r²SCAN+rVV10's value."}], "states": [{"state": "the products on the surface", "energy_eV": -5.2, "height_of_its_Mo_above_the_undisturbed_layer's_highest_heavy_atom_Å": -1.5, "bonded_neighbours_Å": {"Mo107": "O109 1.93, O108 2.32, Cl111 2.34, Cl110 2.40, W70 2.44, W75 2.77, W71 2.88, W65 3.22"}, "bader_charges_e": {"Mo107": 1.25}, "moments_muB": {"cell": 0.3, "Mo107": 0.29}, "work_function_eV": 4.57, "dipole_e_Å": 0.38}], "positions_Å": {"the products on the surface": "W65 2.10 6.57 12.84; W69 4.77 4.92 12.67; W70 4.79 7.68 12.61; W71 1.99 9.31 12.65; W75 4.45 10.40 12.76; Mo107 3.86 8.51 14.71; O108 3.96 6.32 13.96; O109 2.02 8.04 14.33; Cl110 4.60 10.73 15.23; Cl111 4.94 7.84 16.66"}, "notes_on_the_results": {"doubts": ["The search moved inhibitors by up to 1.7 Å across the face, and the energies include that. No barrier to those moves was calculated, so the layer may block more than this shows."]}}], "not_searched": ["No further reaction was searched, since in the learned potential the precursor reacts freely with the face itself."], "note_on_the_rates": "The bound precursor hardly leaves at these temperatures, so its metal is taken up however slowly it then reacts.", "rates": {"celsius": [250, 400, 550], "gas_pressure_Pa": 10, "log10_collisions_with_a_site_per_second": [4.2, 4.2, 4.1], "the_whole_molecule": {"vibrations": "estimated", "entropy_of_adsorption_J_per_mol_K_at_400_C_and_1_bar": -193, "desorption": {"log10_prefactor_per_second_at_400_C": 18.0, "arrhenius_activation_energy_eV_at_400_C": {"r²SCAN+rVV10": 4.89, "rev-vdW-DF2": 4.28, "optB88-vdW": 4.27}, "log10_rate_constant_per_second": {"r²SCAN+rVV10": [-29.2, -18.6, -12.0], "rev-vdW-DF2": [-23.2, -14.0, -8.2], "optB88-vdW": [-23.1, -13.9, -8.1], "spread": [6.1, 4.7, 3.9]}}, "log10_share_of_sites_taken_if_it_did_not_react": {"r²SCAN+rVV10": [0.0, 0.0, 0.0], "rev-vdW-DF2": [0.0, 0.0, 0.0], "optB88-vdW": [0.0, 0.0, 0.0], "spread": [0.0, 0.0, 0.0]}}, "reactions": [{"equation": "MoO₂Cl₂ → MoO₂Cl* + Cl*", "note": "No barrier was found on the path to its product. By r²SCAN+rVV10 at 250 °C its product mostly falls back, so its rate rests on the assumed further step, and would be higher if that is quicker, as when its parts move apart on the metal or one of them desorbs.", "vibrations": "from the clean face and estimated", "log10_rate_per_site_per_second_if_it_were_the_only_reaction": {"r²SCAN+rVV10": [-4.7, -3.6, -3.0], "rev-vdW-DF2": [-2.8, -2.2, -1.8], "optB88-vdW": [-2.1, -1.7, -1.4], "spread": [2.6, 1.9, 1.6]}}, {"equation": "MoO₂Cl₂ → its products* (Mo–O parted)", "note": "No barrier was found on the path to its product, so its rate is an upper limit.", "vibrations": "estimated", "log10_chance_that_a_colliding_molecule_reacts_before_it_leaves": {"r²SCAN+rVV10": [0.0, 0.0, 0.0], "rev-vdW-DF2": [0.0, 0.0, 0.0], "optB88-vdW": [0.0, 0.0, 0.0], "spread": [0.0, 0.0, 0.0]}, "log10_rate_per_site_per_second_if_it_were_the_only_reaction": {"r²SCAN+rVV10": [4.2, 4.2, 4.1], "rev-vdW-DF2": [4.2, 4.2, 4.1], "optB88-vdW": [4.2, 4.2, 4.1], "spread": [0.0, 0.0, 0.0]}}]}}, "run_times": ["annealing of the layer with the learned potential PET-MAD and D3(BJ), 2 runs (106 to 117 atoms): 316 to 333 s each on 16 vCPUs (AMD EPYC).", "search for the precursor's poses on the layer with the learned potential PET-MAD and D3(BJ), 2 runs (111 to 122 atoms): 498 to 624 s each on 16 vCPUs (AMD EPYC).", "search for the precursor's reaction in the layer with the learned potential PET-MAD and D3(BJ), 2 runs (111 to 122 atoms): 1,747 to 3,046 s each on 16 vCPUs (AMD EPYC, Intel Xeon).", "r²SCAN+rVV10 relaxation of a molecule in the DFT code, with the learned potential PET-MAD choosing the steps (5 atoms): 22 s on 8 vCPUs (AMD EPYC).", "r²SCAN+rVV10 single point of a molecule in the DFT code, with a search for lower electronic states (5 atoms): 33 s on 8 vCPUs (AMD EPYC).", "r²SCAN+rVV10 relaxation, with the learned potential PET-MAD choosing the steps, 9 runs (106 to 122 atoms): 137 to 608 s each on 16 vCPUs (AMD EPYC, Intel Xeon).", "anneals by molecular dynamics, and relaxations with a learned potential, and not DFT, 4 runs (111 to 122 atoms): 145 to 182 s each on one shared H100.", "r²SCAN+rVV10 single point, with a search for lower electronic states, 8 runs (106 to 122 atoms): 1,034 to 3,165 s each on 16 vCPUs (AMD EPYC, Intel Xeon).", "r²SCAN+rVV10 search for a saddle in the DFT code, with the learned potential PET-MAD choosing the steps, 2 runs (122 atoms): 549 to 4,709 s each on 16 vCPUs (Intel Xeon).", "rev-vdW-DF2 single point, with a search for lower electronic states, 7 runs (106 to 122 atoms): 484 to 1,658 s each on 16 vCPUs (AMD EPYC, Intel Xeon).", "optB88-vdW single point, with a search for lower electronic states, 7 runs (106 to 122 atoms): 567 to 1,788 s each on 16 vCPUs (AMD EPYC, Intel Xeon).", "rev-vdW-DF2 single point of a molecule in the DFT code, with a search for lower electronic states (5 atoms): 16 s on 8 vCPUs (AMD EPYC).", "optB88-vdW single point of a molecule in the DFT code, with a search for lower electronic states (5 atoms): 15 s on 8 vCPUs (AMD EPYC).", "rev-vdW-DF2 single point, with a search for lower electronic states (111 atoms): 544 s on 32 vCPUs (Intel Xeon).", "optB88-vdW single point, with a search for lower electronic states (111 atoms): 352 s on 32 vCPUs (Intel Xeon)."]}